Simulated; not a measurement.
{"material": "amorphous Si₀.₆Nb₀.₄O₂.₂ on InP", "family": "amorphous insulators on silicon, germanium and other cubic channels", "design": {"channel": "InP", "host": "Si", "guest": "Nb", "share": 0.4, "nitrogen": 0}, "what": "one cell of amorphous Si₀.₆Nb₀.₄O₂.₂", "formula": "Nb14O77Si21", "method": "Quenched from the melt with the learned potential PET-MAD, which also gave the vibrations, and relaxed with its cell in r²SCAN (our DFT code). The gap with vibrations is from one snapshot, so its difference from the gap at rest is noisy. A gap is at Γ. It passes over one filled level for every 20 anions, and up to as many empty ones that are spread over fewer than ten atoms. The optical permittivity is from r²SCAN in VASP.", "check_against_measurements": {"summary": "This method failed its check, against internal photoemission from one group on 12 channels and photoemission from seven groups on silicon. Between channels, a change in the insulator's conduction edge over the channel's valence edge was 0.68 eV off (root mean square), where 0.5 was allowed and predicting no change gives 0.70. A change of insulator was 0.69 eV off for electrons, against 0.64, and 0.87 for holes, against 0.92. Without silica, both were about twice as far off as predicting no change. Against internal photoemission, the conduction edges of insulators other than silica lay 0.5 eV too low on silicon, on average, and 0.5 eV too high on germanium. Barriers for holes were 0.7 eV too high on average, and Al₂O₃'s and HfO₂'s on silicon 0.9 to 2.3 eV too high. Nine of the alloy channels weren't compared, SiGe among them. The channel's gap, which the barrier for electrons subtracts, is unchecked, as are the density, the permittivity and the bonds.", "properties": {}}, "caveats": ["By our own rule, a cell is partly crystallised if its cations' strongest Bragg peak is over half a perfect crystal's. Glassy ones have 0.15 to 0.4 of it, and some lie between.", "The hybrid's gaps of these glasses can miss those of real films by about 2 eV either way. Silica's is 9.9 eV against a measured 8.9 (Afanas'ev and Stesmans, 2000)."], "quench_ps": 13.8, "partly_crystallised": false, "density_g_cm3": 2.66, "optical_permittivity_zz": 2.748, "gap_ev": {"r2scan": 4.081, "hse06": 5.186, "dielectric_dependent_pbe0": 7.061, "dielectric_dependent_pbe0_with_vibrations": 6.587}, "cations": {"Nb": {"anions_around": 5.0, "median_bond_angstrom": 1.931}, "Si": {"anions_around": 4.0, "median_bond_angstrom": 1.62}}, "largest_force_left_ev_angstrom": 0.02, "structure_from_learned_potential": {"lattice_angstrom": [[12.48, 0.0, 0.0], [0.0, 12.48, 0.0], [0.0, 0.0, 12.48]], "sites_fractional": [["O", 0.3941, 0.9496, 0.3834], ["O", 0.9284, 0.7874, 0.5413], ["O", 0.8832, 0.2816, 0.2193], ["O", 0.4878, 0.3701, 0.6434], ["Si", 0.5295, 0.1753, 0.9418], ["Si", 0.7034, 0.8529, 0.4352], ["Nb", 0.0225, 0.8483, 0.6636], ["Si", 0.7843, 0.195, 0.2224], ["O", 0.8285, 0.5723, 0.0882], ["O", 0.1035, 0.8711, 0.0117], ["O", 0.1311, 0.2274, 0.5735], ["Si", 0.4673, 0.2754, 0.559], ["O", 0.5474, 0.0874, 0.3576], ["O", 0.7561, 0.5648, 0.8919], ["O", 0.6918, 0.6188, 0.6965], ["Si", 0.0089, 0.2167, 0.6204], ["Nb", 0.5853, 0.6632, 0.5969], ["O", 0.0815, 0.7096, 0.6681], ["O", 0.3089, 0.9821, 0.0161], ["Nb", 0.2893, 0.2345, 0.2078], ["O", 0.3898, 0.4505, 0.8206], ["Nb", 0.7837, 0.1021, 0.9581], ["O", 0.8062, 0.4393, 0.7357], ["Si", 0.4136, 0.3328, 0.07], ["O", 0.8986, 0.1868, 0.9227], ["O", 0.9687, 0.978, 0.4031], ["Si", 0.3832, 0.7459, 0.9206], ["O", 0.7649, 0.1557, 0.1014], ["O", 0.424, 0.9869, 0.7167], ["O", 0.8322, 0.0974, 0.296], ["O", 0.4536, 0.1627, 0.8364], ["O", 0.9037, 0.7499, 0.9996], ["O", 0.0168, 0.1639, 0.7391], ["Si", 0.6203, 0.1913, 0.3886], ["O", 0.1105, 0.5288, 0.7688], ["O", 0.5014, 0.0951, 0.0378], ["O", 0.0961, 0.3325, 0.8392], ["O", 0.6831, 0.7581, 0.5185], ["O", 0.7923, 0.4429, 0.5286], ["Si", 0.5096, 0.9677, 0.3235], ["Si", 0.1027, 0.4568, 0.8756], ["Si", 0.486, 0.4637, 0.7325], ["O", 0.0538, 0.2625, 0.0379], ["O", 0.834, 0.967, 0.018], ["O", 0.4279, 0.7947, 0.0322], ["O", 0.3898, 0.4533, 0.0371], ["O", 0.597, 0.5675, 0.4791], ["O", 0.7969, 0.8165, 0.3515], ["Si", 0.3352, 0.5, 0.9281], ["O", 0.88, 0.5987, 0.4144], ["Si", 0.4162, 0.1165, 0.7209], ["Si", 0.7126, 0.5184, 0.7783], ["O", 0.5026, 0.7872, 0.6302], ["O", 0.8836, 0.8841, 0.7168], ["O", 0.7322, 0.7994, 0.0983], ["O", 0.1595, 0.2881, 0.2497], ["O", 0.9516, 0.3317, 0.625], ["Si", 0.2894, 0.0236, 0.3821], ["Nb", 0.0224, 0.3233, 0.1702], ["O", 0.6613, 0.9002, 0.7165], ["O", 0.1797, 0.9625, 0.3578], ["Si", 0.7743, 0.9099, 0.7801], ["O", 0.7074, 0.6327, 0.2848], ["Nb", 0.8895, 0.6045, 0.9488], ["O", 0.5222, 0.9365, 0.9049], ["O", 0.7585, 0.9568, 0.4944], ["O", 0.9359, 0.14, 0.5442], ["Si", 0.0205, 0.6049, 0.7149], ["O", 0.099, 0.921, 0.554], ["O", 0.4131, 0.3233, 0.2042], ["O", 0.1375, 0.0862, 0.9141], ["Si", 0.0793, 0.9133, 0.4231], ["Nb", 0.5184, 0.8754, 0.7601], ["O", 0.3068, 0.2481, 0.0591], ["O", 0.2871, 0.8209, 0.8752], ["Nb", 0.182, 0.9279, 0.9168], ["O", 0.5416, 0.2753, 0.4522], ["O", 0.4898, 0.9495, 0.1959], ["O", 0.3387, 0.2798, 0.5285], ["Si", 0.8759, 0.4369, 0.6246], ["Nb", 0.8461, 0.0682, 0.4443], ["O", 0.0277, 0.459, 0.1643], ["Nb", 0.7971, 0.686, 0.183], ["Nb", 0.9231, 0.7382, 0.4012], ["Nb", 0.4478, 0.9486, 0.0458], ["O", 0.2716, 0.0905, 0.4899], ["O", 0.2117, 0.4663, 0.9421], ["O", 0.9988, 0.4969, 0.9446], ["O", 0.4789, 0.7462, 0.8324], ["Nb", 0.7327, 0.5261, 0.4091], ["O", 0.3421, 0.6263, 0.9346], ["O", 0.6706, 0.2295, 0.2743], ["Si", 0.8078, 0.841, 0.0006], ["O", 0.5093, 0.2929, 0.9963], ["O", 0.9563, 0.5398, 0.6244], ["O", 0.9281, 0.7158, 0.2359], ["O", 0.7843, 0.0309, 0.8218], ["Nb", 0.0473, 0.1976, 0.8866], ["O", 0.6545, 0.1688, 0.9116], ["O", 0.293, 0.1524, 0.6923], ["O", 0.3081, 0.1063, 0.2785], ["O", 0.7233, 0.1636, 0.4633], ["O", 0.72, 0.423, 0.3215], ["O", 0.5996, 0.4583, 0.7973], ["O", 0.0681, 0.7904, 0.3835], ["Si", 0.2545, 0.189, 0.5722], ["O", 0.0982, 0.9049, 0.782], ["O", 0.4784, 0.5749, 0.6685], ["O", 0.9399, 0.6482, 0.8071], ["O", 0.5961, 0.8841, 0.3704], ["O", 0.7562, 0.8297, 0.8818], ["O", 0.4895, 0.164, 0.6241]]}, "structure_after_r2scan": {"lattice_angstrom": [[12.351, 0.213, 0.323], [0.213, 12.897, -0.481], [0.323, -0.481, 12.267]], "sites_fractional": [["O", 0.4071, 0.9441, 0.3591], ["O", 0.9363, 0.7768, 0.5394], ["O", 0.8996, 0.2543, 0.2541], ["O", 0.4854, 0.3646, 0.6755], ["Si", 0.5066, 0.1844, 0.9591], ["Si", 0.7074, 0.8482, 0.4348], ["Nb", 0.0225, 0.839, 0.6679], ["Si", 0.7944, 0.1838, 0.2422], ["O", 0.8324, 0.596, 0.0754], ["O", 0.0664, 0.9348, 0.0295], ["O", 0.1365, 0.2078, 0.5686], ["Si", 0.4666, 0.2699, 0.5877], ["O", 0.558, 0.084, 0.3666], ["O", 0.7621, 0.5884, 0.8765], ["O", 0.7016, 0.6197, 0.6775], ["Si", 0.0091, 0.2175, 0.607], ["Nb", 0.5925, 0.6503, 0.5827], ["O", 0.0972, 0.7066, 0.6545], ["O", 0.2863, 0.0231, 0.0332], ["Nb", 0.2819, 0.1631, 0.1297], ["O", 0.4069, 0.4902, 0.8443], ["Nb", 0.7751, 0.1013, 0.9661], ["O", 0.8225, 0.452, 0.7132], ["Si", 0.3685, 0.3377, 0.0642], ["O", 0.8846, 0.1784, 0.9139], ["O", 0.9725, 0.9552, 0.4044], ["Si", 0.3511, 0.7631, 0.9514], ["O", 0.7726, 0.158, 0.1159], ["O", 0.4278, 0.9804, 0.7259], ["O", 0.8287, 0.0769, 0.3013], ["O", 0.4429, 0.152, 0.85], ["O", 0.917, 0.7652, 0.9927], ["O", 0.9968, 0.1844, 0.7308], ["Si", 0.6258, 0.183, 0.4112], ["O", 0.1196, 0.5254, 0.7464], ["O", 0.4537, 0.1221, 0.0596], ["O", 0.0982, 0.341, 0.8273], ["O", 0.6675, 0.7598, 0.5111], ["O", 0.8169, 0.4447, 0.4986], ["Si", 0.5293, 0.9696, 0.316], ["Si", 0.1064, 0.4643, 0.8567], ["Si", 0.4961, 0.4747, 0.7435], ["O", 0.0125, 0.2976, 0.0203], ["O", 0.8341, 0.974, 0.0199], ["O", 0.3882, 0.8292, 0.0605], ["O", 0.356, 0.4617, 0.0572], ["O", 0.6192, 0.5569, 0.4636], ["O", 0.8089, 0.8028, 0.3526], ["Si", 0.3275, 0.5229, 0.9507], ["O", 0.9044, 0.5978, 0.392], ["Si", 0.4129, 0.1072, 0.7303], ["Si", 0.7257, 0.531, 0.7636], ["O", 0.4884, 0.7716, 0.6378], ["O", 0.8767, 0.8736, 0.7231], ["O", 0.7454, 0.8156, 0.1159], ["O", 0.1369, 0.1882, 0.1771], ["O", 0.9663, 0.3343, 0.5943], ["Si", 0.3011, 0.0224, 0.3656], ["Nb", 0.0243, 0.2953, 0.1723], ["O", 0.6522, 0.8692, 0.7303], ["O", 0.1899, 0.9605, 0.3672], ["Si", 0.763, 0.897, 0.792], ["O", 0.7196, 0.6339, 0.2812], ["Nb", 0.8946, 0.6246, 0.9338], ["O", 0.5166, 0.9425, 0.9284], ["O", 0.7601, 0.9467, 0.5018], ["O", 0.9404, 0.1373, 0.5314], ["Si", 0.0364, 0.6044, 0.6939], ["O", 0.0966, 0.9142, 0.5621], ["O", 0.3594, 0.287, 0.1829], ["O", 0.1235, 0.1085, 0.9039], ["Si", 0.091, 0.9057, 0.4268], ["Nb", 0.503, 0.8586, 0.7603], ["O", 0.2765, 0.2604, 0.012], ["O", 0.2523, 0.8317, 0.909], ["Nb", 0.1572, 0.9561, 0.9271], ["O", 0.5449, 0.2691, 0.4785], ["O", 0.5307, 0.9623, 0.182], ["O", 0.3387, 0.2761, 0.5624], ["Si", 0.8956, 0.4416, 0.5974], ["Nb", 0.8475, 0.0532, 0.4482], ["O", 0.0679, 0.4109, 0.2268], ["Nb", 0.8086, 0.7023, 0.1884], ["Nb", 0.9466, 0.7333, 0.3922], ["Nb", 0.443, 0.9653, 0.0578], ["O", 0.3005, 0.0926, 0.479], ["O", 0.2072, 0.4885, 0.9281], ["O", 0.998, 0.5137, 0.9271], ["O", 0.4488, 0.7601, 0.8555], ["Nb", 0.7642, 0.5221, 0.3794], ["O", 0.3262, 0.6468, 0.9792], ["O", 0.6842, 0.2314, 0.3064], ["Si", 0.8145, 0.8512, 0.0094], ["O", 0.4828, 0.3061, 0.9954], ["O", 0.9767, 0.5389, 0.5989], ["O", 0.9492, 0.7174, 0.2236], ["O", 0.7564, 0.0183, 0.831], ["Nb", 0.0331, 0.2186, 0.879], ["O", 0.6351, 0.1615, 0.9464], ["O", 0.2893, 0.133, 0.6954], ["O", 0.3128, 0.0875, 0.2569], ["O", 0.7234, 0.148, 0.4856], ["O", 0.7676, 0.4274, 0.2756], ["O", 0.6161, 0.4731, 0.7914], ["O", 0.092, 0.7835, 0.3817], ["Si", 0.2622, 0.1777, 0.577], ["O", 0.0855, 0.9053, 0.7917], ["O", 0.4916, 0.5673, 0.6614], ["O", 0.9497, 0.6565, 0.7879], ["O", 0.6125, 0.8848, 0.3589], ["O", 0.7523, 0.8274, 0.897], ["O", 0.4912, 0.1593, 0.6412]]}, "run_times": ["r²SCAN and HSE06 on the channel's crystal in our DFT code (8 atoms): 28 s on 16 vCPUs (AMD EPYC).", "melt, quench and vibrations of the glass with PET-MAD, 6 runs (112 atoms): 2,250 to 2,415 s each on 4 vCPUs (AMD EPYC).", "r²SCAN relaxation of the glass in our DFT code, 6 runs (112 atoms): 151 to 645 s each on 16 vCPUs (AMD EPYC, Intel Xeon).", "levels of the glass in our DFT code, once with HSE06 and twice with dielectric-dependent PBE0, 6 runs (112 atoms): 336 to 1,456 s each on 16 vCPUs (AMD EPYC, Intel Xeon).", "melt and quench of the insulator on the channel with PET-MAD, 10 runs (244 atoms): 510 to 2,086 s each on 16 vCPUs (AMD EPYC, Intel Xeon).", "r²SCAN relaxation of the stack in our DFT code, 10 runs (244 atoms): 252 to 697 s each on 16 vCPUs (AMD EPYC, Intel Xeon)."]}